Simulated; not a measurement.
{"formula": "Pb4Zr3TiO12", "space_group": "P1", "property": "point defect", "of": {"defect": "Pb on Zr's site", "site": ["Zr", "1a", 0.6442, 0.6903, 0.8777]}, "method": {"name": "r²SCAN supercell at one k-point, searched from several starting structures in PBEsol, relaxed in VASP, given its energies by single points in our DFT code, corrected for its size, and set against HSE06's band edges", "program": "VASP 6.6.1 for the supercells' structures, with our DFT code for their energies, our DFT code for the band edges and the permittivity, and pydefect 0.10.1 for the correction", "known_error": "This sort of defect wasn't checked systematically, but donors' levels deeper than 0.1 eV were 0.4 eV from measured ones on average, and anion vacancies' 0.6 eV, and localised holes were up to 0.8 eV too deep; formation energies were 0.5 eV off for Schottky and Frenkel pairs, nearly all in halides, and a like calculation of neutral oxygen vacancies was 0.8 eV off. All those tests but the oxygen vacancies' had VASP's energies for the supercells, and not our DFT code's. The cells weren't relaxed again in our DFT code, which would usually change the energies only slightly. A capture's relaxation and emission peak are more sensitive to that."}, "notes": ["An electron that might trap itself beside it wasn't sought. Only the nearest neighbours are listed, so longer bonds may be left out. In such a compound of Pb and Ti, HSE06's gap may be too wide as well as too narrow, and the levels' depths err with it. The edges' error also passes into the formation energies of charged states, and of those with a shallow or localised carrier.", "The remaining notes are on the crystal's structure and ground state.", "In a wide-gap oxide of Ti, V, Nb, Ta, Mo or W, the gap in r²SCAN is typically 0 to 15% below the measured edge of absorption, by our tests.", "With spin–orbit coupling a gap in r²SCAN is usually too narrow, so it needn't be nearer the real one than the gap without."], "caution": "Some of these results are doubtful; see the notes after them.", "structure": {"cell": {"a": 5.81, "b": 5.876, "c": 10.075, "alpha": 73.4, "beta": 90.15, "gamma": 60.12}, "sites": [["Pb", "1a", 0, 0, 0], ["Pb", "1a", 0.2376, 0.5019, 0.7444], ["Pb", "1a", 0.4798, 0.0087, 0.476], ["Pb", "1a", 0.7277, 0.5178, 0.2364], ["Zr", "1a", 0.1369, 0.6946, 0.3721], ["Zr", "1a", 0.6442, 0.6903, 0.8777], ["Zr", "1a", 0.892, 0.1885, 0.6255], ["Ti", "1a", 0.3901, 0.1994, 0.1219], ["O", "1a", 0.0122, 0.8871, 0.5159], ["O", "1a", 0.0321, 0.3847, 0.0228], ["O", "1a", 0.0361, 0.3901, 0.4848], ["O", "1a", 0.2971, 0.8864, 0.7402], ["O", "1a", 0.3059, 0.9024, 0.2602], ["O", "1a", 0.3111, 0.3876, 0.2541], ["O", "1a", 0.5038, 0.9061, 0.0148], ["O", "1a", 0.5144, 0.39, 0.5116], ["O", "1a", 0.5263, 0.3901, -0.0004], ["O", "1a", 0.7748, 0.9036, 0.2382], ["O", "1a", 0.8227, 0.8853, 0.7706], ["O", "1a", 0.82, 0.3858, 0.7708]], "relaxed_in": "r²SCAN", "starting_structure": "a calculated one from the Materials Project"}, "values": {"host_band_gap_eV": 3.97, "stable_charges": null, "transition_levels": [{"charges": "+1/0", "above_valence_band_eV": null, "below_conduction_band_eV": null}, {"charges": "0/-2", "above_valence_band_eV": 2.15, "below_conduction_band_eV": 1.82}], "formation_energy_with_fermi_level_at_valence_band_top_eV": {"+1": null, "0": 0.77, "-1": 3.21, "-2": 5.07}, "formation_energy_with_fermi_level_in_mid_gap_eV": 0.77, "growth_for_these_energies": {"favours_the_defect": "most", "chemical_potentials_from_elements_at_0_K_eV": {"Pb": -1.4, "Zr": -9.03}, "in_equilibrium_with": ["the phases into which the crystal would decompose, in its place", "O₂ gas at 1000 K and 1 bar", "solid PbO from the Materials Project", "solid ZrO₂ from the Materials Project"]}, "opposite_growth": {"chemical_potentials_from_elements_at_0_K_eV": {"Pb": 0.0, "Zr": -6.24}, "in_equilibrium_with": ["the phases into which the crystal would decompose, in its place", "elemental Pb", "solid PbO from the Materials Project", "solid ZrO₂ from the Materials Project"], "adds_to_formation_energy_eV": 1.4}, "unpaired_electrons": {"+1": 1, "0": 0, "-2": 0}, "capture_of_a_carrier": {"charge_before": -1, "captures": "electron", "zero_phonon_line_eV": 2.11, "relaxation_energy_eV": 1.03, "mean_phonon_energy_meV": 65, "huang_rhys_factor": 15.9, "classical_barrier_to_nonradiative_capture_eV": 0.29, "emission_peak_if_radiative_eV": 1.08, "emission_width_at_300_K_eV": 0.66}}, "ground_state": {"method": "r²SCAN", "program": "our DFT code", "energy_above_hull_meV_per_atom": 35, "magnetic_order": "none"}, "notes_on_the_results": {"notes": ["Charges from +2 to −2 were calculated, in a supercell of 60 atoms whose images lie 10.1 Å apart. There, at one mean-value k-point, away from Γ, VASP relaxed 19 defect structures with PBEsol, and then, with r²SCAN, the best at each charge that the defect held. A relaxation stops, often at its first step in the second functional, once it is predicted to gain under 4 meV more in the first or 8 meV in the second, and that gain is counted. One that runs out of steps may have up to 50 meV left. The size correction (after Kumagai and Oba) uses a static permittivity of 36 to 136 by axis. Of three sites it is on the one that is lowest at a charge of 0, by 0.00 and 0.00 eV in PBEsol. Its other charges were started only there, and on another site its levels may differ.", "Aligned by the mean electrostatic potential, HSE06's valence-band top lies 0.44 eV below r²SCAN's, and its conduction-band bottom 0.37 eV above r²SCAN's, whose gap is 3.17 eV with the supercell's settings. These values leave out spin–orbit coupling, which narrows the ground state's gap by 0.10 eV. Unless it is said below, a deep level stays put while those edges move, so its depth changes by that edge's shift.", "The formation energies and levels are from single points in our DFT code with r²SCAN, at the same k-point, on the structures that VASP relaxed: the perfect cell's and the defect's at charges of +2, 0, −1 and −2, and also as the trapped hole distorts it. The elements' energies are our DFT code's too, as the chemical potentials are. The structures, the spins, the orbitals that decide which states count and the relaxation that follows a capture are VASP's. So are r²SCAN's own gap and band edges above, and the energy by which the perfect crystal traps a carrier, which therefore compares only roughly with the energies here.", "The level (0/−2) takes more than one electron at once (negative U), and there the charge −1 lies 0.29 eV higher.", "At a charge of 0, it has 6 O at 2.10 to 2.26 Å, where Zr had 6 O at 2.01 to 2.25 Å. At a charge of −2, it has 6 O at 2.29 to 2.53 Å, where Zr had 6 O at 2.01 to 2.25 Å. At a charge of +1 the defect has the localised hole. 28% of its orbital is on one Pb, with 42% in all on four O nearby. The Pb's 3 bonds to O, of 2.43 to 2.49 Å, shorten by between 0.08 and 0.12 Å.", "These energies put the crystal 35 meV per atom above its competing phases of other formulas, so it is taken as level with them, which narrows the chemical potentials' range or fixes them.", "At a charge of −1 the defect can capture an electron from the conduction-band bottom, which frees 2.11 eV. The atoms then move, by 3.1 amu^½ Å in mass-weighted distance, and give 1.03 eV to phonons, so the emission peaks at 1.08 eV. Of that relaxation, 0.31 eV is the correction for the cell's size, mostly for the ions' polarisation beyond it. The motion and its forces are only those within the cell. By the forces that set off that motion, the phonons' mean energy is 65 meV, and so the Huang–Rhys factor is 16. That makes the band 0.61 eV wide at half its height in the cold, and 0.66 eV at 300 K. The two states' parabolas cross 0.29 eV up, which is the classical barrier to capture without light. Any error in HSE06's gap passes into these energies. This capture is at the level (−1/−2), 1.86 eV above the valence-band top and 2.11 eV below the conduction-band bottom. That isn't among the levels above, since the state at a charge of −1 misses being stable by 0.29 eV where it comes nearest. In that state, with one unpaired electron and 63% of the atoms' spin on one Pb and three O, it has 6 O at 2.18 to 2.40 Å, where Zr had 6 O at 2.01 to 2.25 Å. Stiff modes rule the phonons' mean energy, so the Huang–Rhys factor is a lower bound. The electron is taken from its band's edge, though by this method it first traps itself in this crystal, by 0.60 eV, which would lower the zero-phonon line by as much. In our tests in GaN, this method's emission peaks were 0.15 to 0.9 eV too low.", "These further numbers aren't settled. A state at a charge of +2 isn't counted, since this method can't put a further, loosely held hole on the same footing as the trapped first one. If it is counted, then by r²SCAN's own states, at +2, 0, −1 and −2, without the trapped one, (+2/0) lies 0.63 eV above the valence-band top.", "The charge +1 may not be stable, since r²SCAN's own state with two holes binds each more deeply, so its energy and levels aren't settled.", "These numbers aren't settled, and are only for information. The charges that came out stable are +1, 0 and −2. With the Fermi level at the valence-band top, the formation energy came out at 0.39 eV at a charge of +1. A localised carrier's energy is from an orbital of the distorted cell without it, and moves with its band edge from r²SCAN to HSE06. Counted from the valence-band top, the runs put the level (+1/0) at 0.38 eV.", "O₂ is taken as no richer than at 1000 K and 1 bar, and all else is at 0 K. With the Fermi level less than 1.44 eV below the conduction-band bottom its energy is below zero, so it would form until it had pushed the Fermi level back.", "Another form of this crystal is 4 meV per atom lower, so this one may be unstable to a distortion that this supercell can't hold."]}, "run_times": {"this_property": ["Our DFT code, r²SCAN single point, 7 runs: from 21 s (60 atoms, 1 k-point, charged cell) to 38 s (20 atoms, 32 k-points) on 4 vCPUs (Intel Xeon), summing to 3.1 min.", "Our DFT code, HSE06 single point with band energies (20 atoms, 24 k-points, bands at 3 k-points): 2.1 min on 16 vCPUs (AMD EPYC).", "Our DFT code, r²SCAN single point with band energies (20 atoms, 75 k-points, bands at 4 k-points): 14 s on 16 vCPUs (AMD EPYC).", "Our DFT code, r²SCAN single point with band energies (20 atoms, 75 k-points, bands at 13 k-points): 1.8 min on 4 vCPUs (Intel Xeon).", "Our DFT code, r²SCAN DFPT Γ-point phonons, permittivity and Born charges with their ground state (20 atoms, 32 k-points, further k-points of its own for the field's response): 1.8 min on 16 vCPUs (AMD EPYC).", "Our DFT code, r²SCAN DFPT Γ-point phonons with their ground state (20 atoms, 140 k-points): 4.0 min on 16 vCPUs (AMD EPYC).", "pydefect, finite-size charge corrections, 26 runs: 2 to 4 s each on 4 vCPUs (AMD EPYC), summing to 62 s.", "Its runs, timed or not, include those on the perfect crystal, and any on an element, but not those behind its hull of competing phases."]}}